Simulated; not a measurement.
{"formula": "Cu2HfTe2S", "space_group": "C2/m", "property": "point defect", "of": {"defect": "Co on Hf's site"}, "method": {"name": "HSE06 supercell at one k-point, with the atoms held where r²SCAN left them after a search in PBEsol, and corrected for its size", "program": "VASP 6.6.1, with our DFT code for the band gap and the permittivities, our DFT code for the step to the valence-band top, and pydefect 0.10.1 for the correction", "known_error": "Twelve levels of V to Ni in five semiconductors, none an oxide or halide, lay 0.2 eV too near the valence band on average and up to 0.75; those tests had no host whose gap r²SCAN closes. Any check of this hybrid's levels against measurement, here or in the notes, used r²SCAN's step from the supercell's highest filled level to the valence-band top. None was repeated with the hybrid's own step, which is used here. That step is calculated in our DFT code, and is taken to be the same in VASP."}, "notes": ["Charges from +1 to −3 were calculated, in a supercell of 48 atoms whose images lie 10.8 Å apart. There, at one mean-value k-point, away from Γ, VASP relaxed 27 defect structures with PBEsol, and then, with r²SCAN, the best at each charge that the defect held. A relaxation stops, often at its first step in the second functional, once it is predicted to gain under 4 meV more in the first or 8 meV in the second, and that gain is counted. One that runs out of steps may have up to 50 meV left. The size correction (after Kumagai and Oba) uses a static permittivity of 10 to 26 by axis, from our DFT code's perturbation theory with r²SCAN. That functional gives this crystal a direct gap of only 0.38 eV, so the permittivity is a rough one, from a coarse k-mesh that avoids the points of high symmetry.", "Where Co has a partly filled d or f shell, its levels are less sure, since its structures and spins come from semilocal functionals, and a hybrid too can misplace such a shell.", "Only the nearest neighbours are listed, so longer bonds may be left out.", "The remaining notes are on the crystal's structure and ground state.", "r²SCAN puts Cu's and Ag's filled d levels too high, so such a compound's gap is typically 0.6 to 1.1 eV too narrow, and can close."], "caution": "Some of these results are doubtful; see the notes after them.", "structure": {"cell": {"a": 20.422, "b": 3.977, "c": 7.238, "beta": 103.85}, "sites": [["Cu", "4i", 0.0536, 0, 0.1445], ["Cu", "4i", 0.2872, 0, 0.5806], ["Hf", "4i", 0.3565, 0, 0.9692], ["Te", "4i", 0.0689, 0, 0.7899], ["Te", "4i", 0.2511, 0, 0.2164], ["S", "4i", 0.403, 0, 0.6972]], "relaxed_in": "r²SCAN", "starting_structure": "a calculated one from the Open Quantum Materials Database"}, "values": {"host_band_gap_eV": 0.4, "stable_charges": [0, -1, -2], "further_charges_may_be_stable": true, "transition_levels": [{"charges": "0/-1", "above_valence_band_eV": null, "below_conduction_band_eV": null}, {"charges": "-1/-2", "above_valence_band_eV": 0.06, "below_conduction_band_eV": 0.35}]}, "ground_state": {"method": "r²SCAN", "program": "our DFT code", "energy_above_hull_meV_per_atom": 53, "magnetic_order": "none"}, "notes_on_the_results": {"notes": ["VASP then ran HSE06 on four of the defect's structures and on the perfect cell, with the atoms held. Those are the states that were stable in r²SCAN or might become so, with any other spin that lay lowest in PBEsol but that neither of the two could hold, and the hybrid hasn't tested any other charge. The valence-band top is the perfect cell's highest level, moved by HSE06's own step from its k-point to the true top, and the gap of 0.4 eV is HSE06's by our DFT code. Spin–orbit coupling is left out, and may narrow that gap by up to a few tenths of an eV. The step from the perfect cell's highest filled level to the valence-band top is 0.64 eV, by two HSE06 runs in our DFT code on r²SCAN's structures: the perfect supercell at its one k-point, and the crystal's own cell on a k-mesh. Having only one k-point shifts that level, usually downwards through the exact exchange, and counting the step from it cancels that error.", "As the Fermi level rises through the gap, the defect's charge goes from 0 to −1, then −2. (0/−1) isn't settled: at a charge of 0, a further hole may well be held like the one before it, but this method can't show by how much. (−1/−2) lies 0.06 eV above the valence-band top and 0.35 eV below the conduction-band bottom. It isn't known whether the defect can turn positive.", "Counting from the valence-band top, the study from r²SCAN's energies, in the same gap, has (0/−1) not settled.", "At a charge of −1, with four unpaired electrons and 71% of the atoms' spin on one Co, it has 1 S at 2.19 Å, 1 Cu at 2.62 Å and 4 Te at 2.72 to 3.09 Å, where Hf had 1 S at 2.38 Å, 1 Cu at 2.83 Å and 5 Te at 2.84 to 3.11 Å (of which 1 Te is now 3.31 Å away), and lies 0.3 Å off the site. At a charge of −2, with three unpaired electrons and 88% of the atoms' spin on one Co, it has 1 S at 2.28 Å, 4 Te at 2.63 to 3.16 Å and 2 Cu at 2.70 Å, where Hf had 1 S at 2.38 Å, 1 Cu at 2.83 Å and 5 Te at 2.84 to 3.11 Å (of which 1 Te is now 3.38 Å away), and lies 0.4 Å off the site.", "These further numbers aren't settled. By HSE06's own states, at 0, −1 and −2, (0/−1) lies 0.39 eV inside the valence band. The energy of so spread a hole depends on the cell. At its one k-point, the perfect crystal's highest filled level lies 0.64 eV below the valence-band top, and the hole gains up to 0.11 eV by exchange with itself.", "In r²SCAN another spin lay about as low at a charge of −1. The hybrid may not have been run with that spin, so such a charge may be more stable than it seems here.", "At least one of VASP's SCFs in the hybrid diverged. Our script discards such an SCF and tries again, with gentler mixing or else by direct minimisation (ALGO = All), which the inputs here may not show. A retry can fail too, or end in an electronic state that isn't the lowest."]}, "run_times": {"this_property": ["Our DFT code, r²SCAN single point, 2 runs (12 atoms): 11 s (36 k-points) and 32 s (150 k-points) on 4 vCPUs (Intel Xeon).", "Our DFT code, r²SCAN single point with band energies, 2 runs (12 atoms, 96 k-points): 9 s (bands at 31 k-points) and 17 s (bands at 138 k-points) on 16 vCPUs (Intel Xeon).", "Our DFT code, r²SCAN single point with band energies, 4 runs (12 atoms): from 24 s (96 k-points, bands at 13 k-points) to 30 s (96 k-points, bands at 26 k-points) on 4 vCPUs (Intel Xeon), summing to 1.8 min.", "Our DFT code, HSE06 single point with band energies, 3 runs (12 atoms, 80 k-points): from 5.5 min (bands at 2 k-points) to 8.9 min (bands at 10 k-points) on 16 vCPUs (Intel Xeon), summing to 21 min.", "Our DFT code, HSE06 single point (12 atoms, 80 k-points): 3.6 min on 16 vCPUs (Intel Xeon).", "Our DFT code, r²SCAN DFPT permittivity and Born charges with their ground state (12 atoms, 36 k-points): 6.4 min on 16 vCPUs (Intel Xeon).", "Our DFT code, r²SCAN DFPT Γ-point phonons with their ground state (12 atoms, 36 k-points): 25 min on 16 vCPUs (Intel Xeon).", "pydefect, finite-size charge corrections, 34 runs: 2 to 3 s each on 4 vCPUs (AMD EPYC), summing to 91 s.", "Our DFT code, HSE06 single point of the perfect supercell for the step to the valence-band top (48 atoms, 1 k-point): 19 s on 16 vCPUs (Intel Xeon).", "Our DFT code, HSE06 single point with band edges for the step to the valence-band top (12 atoms, 84 k-points): 58 s on 16 vCPUs (Intel Xeon).", "Its runs, timed or not, include those on the perfect crystal, and the semilocal search for the defect's structures."]}}